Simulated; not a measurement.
{"formula": "MoSeBr", "space_group": "F-43m", "property": "refractive index and optical absorption", "method": {"name": "r²SCAN by independent particles, moved to HSE06's gap, without excitons, local fields, phonons or spin–orbit coupling", "program": "dft", "known_error": "In our tests on 54 crystals with direct gaps over 1.2 eV, it missed the refractive index measured below the gap by 3% on average, while Abbe numbers were about a quarter too high, and absorption near the edge was often only half the measured."}, "notes": ["The onsets share the error of HSE06's gap. We have no test on such crystals, and in our tests on other compounds of early transition metals HSE06 was usually wider than the measured gap, mostly an edge of absorption, by 0.4 to 1.0 eV."], "caution": "Some of these results are doubtful; see the notes after them.", "values": {"refractive_index_at_long_wavelengths": 3.05, "electronic_permittivity": 9.33, "refractive_index_at_589_nm": 3.65, "abbe_number": null, "onset_of_direct_absorption_at_1_per_μm_eV": 1.99, "onset_above_band_gap_eV": 0.3, "onset_of_direct_absorption_at_10_per_μm_eV": 2.33, "direct_absorption_at_589_nm_per_μm": 2.9, "efficiency_of_an_ideal_solar_cell_0.5_μm_thick_by_direct_absorption_percent": 20.7}, "structure": {"cell": {"a": 10.239}, "sites": [["Mo", "16e", 0.0979, 0.0979, 0.0979], ["Se", "16e", 0.8642, 0.8642, 0.8642], ["Br", "16e", 0.3695, 0.3695, 0.3695]], "relaxed_in": "r²SCAN", "starting_structure": "a calculated one from the Alexandria database"}, "ground_state": {"method": "r²SCAN", "program": "dft", "energy_above_hull_meV_per_atom": 30, "magnetic_order": "none"}, "notes_on_the_results": {"notes": ["Every transition is moved up by 0.68 eV, which makes the least direct gap 1.69 eV, as in HSE06. That is also its band gap.", "The transition across r²SCAN's least direct gap, at X, is forbidden or nearly so: its Kane energy 2|p|²/m is under 0.01 eV. The first transition at that point whose mean Kane energy is 1 eV or more lies 2.21 eV higher.", "Up to 9 eV, the mean ε₂, smoothed by 0.1 eV, has peaks of 13 at 3.2 eV, 11 at 4.9 eV and 13 at 5.6 eV.", "Light of 589 nm lies above the direct gap, so the index there is the real part of a complex one, which we haven't tested and which can change fast with the wavelength. The index rises by 0.2658 from 656 to 486 nm, for an Abbe number of 10.0, which doesn't count, since the crystal absorbs at or near those wavelengths.", "Sunlight (AM1.5G) offers 22.7 mA/cm² above the band gap of 1.69 eV, of which a film 500 nm thick on a mirror, with no reflection at its front, absorbs 16.2. With only the radiative loss of a perfect absorber with that gap, a film's efficiency would be 20.7%.", "Spin–orbit coupling, which is left out, narrows the band gap by 0.07 eV, and may move the onsets by as much.", "The remaining notes are on the crystal's structure and ground state.", "At its size, the gap in r²SCAN is typically 20 to 40% too narrow, by our tests, and can be under half the real one."]}, "run_times": {"this_property": ["HSE06 single point (12 atoms, 4×4×4 k-mesh): 13 s on 16 vCPUs (AMD EPYC).", "r²SCAN single point with independent-particle optics (12 atoms, 4×4×4 k-mesh, 145 bands, k·p interpolation between the k-points): 41 s on 4 vCPUs (Intel Xeon).", "r²SCAN single point with independent-particle optics (12 atoms, 4×4×4 k-mesh, 1 k-point for the optics, 38 empty bands): 16 s on 4 vCPUs (Intel Xeon).", "Together these used 7.3 vCPU-minutes."]}}